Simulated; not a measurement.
{"formula": "Ti5Mn2Ga", "space_group": "I4/mmm", "property": "magnetic moments under pressure", "method": {"name": "r²SCAN, from cells of slightly less and more volume with the shape and atoms relaxed, at 0 K", "program": "dft", "known_error": "In our tests of r²SCAN on three strongly magnetic metals, the net moment's fall with pressure was within 12% of the measured one in two of them, but three times too small in YFe₂, and in 29 crystals whose d ln m/d ln V was 1 or more, another meta-GGA found no magnetic order in half, and typically differed by a factor of two in the rest."}, "notes": ["The remaining notes are on the crystal's structure and ground state.", "r²SCAN can give a metal moments that are too large, or that the real one lacks, and can choose the wrong order."], "caution": "Some of these results are doubtful; see the notes after them.", "structure": {"cell": {"a": 4.278, "c": 13.083}, "sites": [["Ti", "2a", 0, 0, 0], ["Ti", "8g", 0, 0.5, 0.1415], ["Mn", "4e", 0, 0, 0.2476], ["Ga", "2b", 0, 0, 0.5]], "relaxed_in": "r²SCAN", "starting_structure": "a guess, made by putting other elements into another crystal's structure, and relaxing or resizing it with learned potentials"}, "values": {"log_moment_slope_with_log_volume": 5.19, "hydrostatic_bulk_modulus_GPa": 123}, "ground_state": {"method": "r²SCAN", "program": "dft", "energy_above_hull_meV_per_atom": 20, "magnetic_order": "ferrimagnetic"}, "notes_on_the_results": {"notes": ["With 2% less and more volume (steps of 0.02 in ln V), and the shape and atoms relaxed, in the same magnetic order, the pressure changes by +2.69 and −2.25 GPa, which is a bulk modulus of 123 GPa. Each 1% of volume changes a by 0.31% and c by 0.39%.", "The integral of the spin density's size, which is 0.88 μB per atom, changes by −7.80% when squeezed and by +12.96% when stretched, so d ln m/d ln V is 5.19. The net moment changes by +0.006 and −0.036 μB per formula unit.", "Its elastic constants didn't settle whether the structure is mechanically stable, and these results are for it with its symmetry kept."]}, "run_times": {"this_property": ["r²SCAN relaxation in a fixed cell, 5 runs (8 atoms, 800 k-points, spin-polarised): from 19 s (2 steps) to 30 s (3 steps) on 16 vCPUs (Intel Xeon), summing to 2.1 min."]}}